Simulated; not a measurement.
{"formula": "Sc3RhGa3Ge2", "space_group": "P-62m", "property": "surface energy and work function", "of": {"face": "(1 0 -1 0)", "termination": "Sc, with Ge at 0.46 Å beneath it as cut"}, "method": {"name": "r²SCAN on a slab", "program": "dft", "known_error": "In our r²SCAN tests, work functions were 0.2 eV too low on average and up to 0.7 (37 faces of 16 crystals), and five elements' mean surface energies within 21% of measurement; compounds' are untested."}, "notes": ["The surface stress is rough: in our test on one face of a metal, it went from 0.8 to 1.9 N/m with the mesh and the thickness.", "The cut breaks 14.9 Sc–Ga (3.07 Å), 14.9 Sc–Ge (2.85 Å), 14.9 Sc–Sc (3.48 Å) and 7.4 Ga–Ge (2.59 Å) bonds per nm², for the two new faces together.", "The slab is bare and stoichiometric. A learned potential (PET-OMat) chose its cut and starting positions, from which r²SCAN relaxed it. A reconstruction may have been missed, and no other thickness was tried."], "values": {"surface_energy_J_per_m2": 1.19, "work_function_eV": 3.59, "tensile_surface_stress_averaged_over_directions_N_per_m": 1.4, "outer_atoms_move_out_from_slab_middle_A": {"Sc": -0.19}}, "structure": {"cell": {"a": 6.655, "c": 4.04}, "sites": [["Sc", "3f", 0.4129, 0, 0], ["Rh", "1a", 0, 0, 0], ["Ga", "3g", 0.76, 0, 0.5], ["Ge", "2d", "1/3", "2/3", 0.5]], "relaxed_in": "r²SCAN", "starting_structure": "a calculated one from the Open Quantum Materials Database", "slab": {"atoms": 27, "thickness_A": 17.3, "surface_cell": {"a": 4.04, "b": 6.65, "gamma": 90.0}}}, "ground_state": {"method": "r²SCAN", "program": "dft", "energy_above_hull_meV_per_atom": 0, "magnetic_order": "none"}, "run_times": {"this_property": ["The learned potential PET-OMat, first guess at the structure, which DFT may not use (9 atoms): 7 s on 4 vCPUs (Intel Xeon).", "The learned potential PET-OMat, screening and relaxations of candidate slabs, 3 runs (at most 112 atoms): from 36 s (1 face) to 4.3 min (11 faces) on 16 vCPUs (AMD EPYC), summing to 6.0 min.", "r²SCAN relaxation in a fixed cell, 3 runs (cell with vacuum): from 38 s (27 atoms, 36 k-points, 6 steps) to 70 s (36 atoms, 36 k-points, 5 steps) on 16 vCPUs (Intel Xeon), summing to 2.8 min.", "r²SCAN single point, 3 runs (cell with vacuum): from 30 s (27 atoms, 81 k-points) to 73 s (36 atoms, 70 k-points) on 16 vCPUs (Intel Xeon), summing to 2.9 min.", "r²SCAN single point, 3 runs (9 atoms): from 67 s (1,377 k-points) to 3.9 min (1,512 k-points) on 4 vCPUs (Intel Xeon), summing to 7.3 min.", "Together these used 3.6 vCPU-hours.", "These runs were for 3 cuts of its faces together."]}}